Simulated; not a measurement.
{"what": "The least recoil energy that knocks MoF₃ off a surface, as in sputtering and in the ion step of plasma atomic layer etching", "surface": "bare Mo(100), then modified (added F: 12 in the cell, or 15.2 per nm²)", "kick": "It's given to the group MoF₃, led by its Mo, with ligands that it shared with its neighbours, along the outward normal. All its atoms get the same velocity, whereas a real collision usually hits one. Of a recoil of the Mo alone, only 63% would be the motion of the group as a whole, so its threshold could be quite different.", "series": "Other records change the material, its ending, the modifier, its coverage, the kicked atoms or the angle.", "method": "Born–Oppenheimer molecular dynamics in plane-wave PAW DFT, with r²SCAN in VASP, a cutoff of 400 eV and no dipole correction. It has a shifted 2×2 mesh, Gaussian smearing of 0.2 eV, whose free energy it follows, and the PAW files F and Mo.", "search": "The kicked atoms are given one common velocity, and the rest start still, at 0 K. Velocity Verlet moves them on VASP's forces, with no thermostat and a time step that keeps each move under about 0.1 Å. As bonds stretch, the electrons are solved again from spin-polarised starts, and a lower state is taken. A trial near the threshold then goes back to about where that state became the lower. The energy that it still gains is added to the outward motion of the kicked atoms and their ligands. A trial ends once the leading atom has turned back, or has come clear, with whatever it carries, by 2.5 Å more than the covalent radii's sum and at least 4 Å, or by 0.8 Å less once it's over the whole slab and pulled by under 0.2 eV/Å. One that does neither in 1.6 ps or 700 steps, or that nears the slab's next image, counts as not leaving. One that is clear counts as leaving if it has energy to spare. That is its kinetic energy along the normal, less the binding that remains and the numerical drift of the total energy, of which a hot molecule, or one with atoms that weren't kicked, is charged only its rise's share. The binding comes from the slab and the fragment calculated apart, each neutral and as it stands. Kicks are tried until one that takes it off and one that doesn't lie within 6%. That assumes that a stronger kick never does less, which can fail where the atom runs into others or can take them with it. Where that seemed likely, a weaker kick was tried too.", "limits": "This is one site and one direction, and counts only the first flight. What leaves is taken to be neutral, and the electrons stay in their lowest state that was found. Their total spin is free to change, which a real flight may be too quick for, and would then cost more. There are no vibrations, which would spread the threshold, and no spin–orbit coupling, which would lower it for a heavy open-shell atom. It isn't the ion energy at which sputtering begins, since an ion passes on only part of its energy, and that has to be turned outwards.", "check_against_measurements": "Three thresholds in r²SCAN were checked against electron-beam damage. A threshold's largest part is the energy to free an atom, which was checked by 24 elements' cohesive energies, without zero-point or spin–orbit terms. In r²SCAN those are a mean of 0.36 eV (6%) off, and the differences between elements 0.51 eV (25%), of which 94% have the right sign. The three thresholds meet the marks that were set beforehand, but those differences miss theirs, of 20%, so a comparison between elemental solids is rough. Mo's own cohesive energy is 5.70 eV, 16.5% under the measured one (Kittel, 2005). Its bonds to other elements weren't checked.", "slab": "Mo₅₆F₁₂, over 79 Å². The slab was cut from the bulk crystal, with 7 atomic layers. The lowest 2 are held at the bulk's places. The modified layer is the lowest, in r²SCAN+rVV10 in our DFT code, of those that learned potentials proposed after 16,357 trial structures. A plasma leaves a layer that is less ordered, and often thicker. Its lattice is r²SCAN+rVV10's, from our DFT code. Its free atoms were relaxed in r²SCAN in VASP, to a largest force of 0.03 eV/Å.", "threshold_in_r²SCAN": {"eV": 7.13, "between_eV": [6.944, 7.326], "found": "as the middle of those two kicks, to within 2.7%", "the_Mo_leaves_just_above_it_as": "MoF₃", "ratio_to_the_frozen_removal_energy": 0.84}, "the_kicked_atoms": {"about": "In r²SCAN, before the kick. Bonds are judged by distance, up to 1.25 times the covalent radii's sum, but none is counted between a compound's cations, and only one for an H on a non-metal. Bader's charges scatter by about 0.1 e between like atoms.", "kicked_mass_Da": 152.9, "depth_of_the_Mo_under_the_highest_atom_Å": 1.35, "bonds_to_the_rest_Å": {"Mo–Mo": [2.69, 2.69, 2.79, 2.79, 2.95, 3.14, 3.14, 3.15, 3.33], "F–Mo": [2.08, 2.08, 2.09]}, "bonds_within_the_group_Å": {"Mo–F": [2.08, 2.09, 2.09]}, "Bader_charges_e": {"the_kicked_Mo": 0.89, "the_whole_group": -0.94, "mean_of_the_atoms_that_hold_it": {"Mo": 0.39}}}, "frozen_removal_energy": {"about": "The energy to take the kicked atoms far away with every atom frozen, theirs and the slab's, as single points on the r²SCAN structure. The slab and the free atoms are each neutral, and each the lowest that a few starting spins led to. The other methods start from r²SCAN's electronic states, and only rVV10 has long-range dispersion. Nothing relaxes, so it's more than a desorption energy.", "eV": {"r²SCAN": 8.5, "r²SCAN+rVV10": 9.2, "PBEsol": 9.49, "RPBE": 6.62}, "the_methods": "agree that it costs energy", "spread_eV": 2.86, "spread_%_of_r²SCAN's": 33.7, "moments_in_r²SCAN_μB": {"free MoF₃": 3, "the slab that is left": 0.0}}, "trials_in_r²SCAN": [{"kick_eV": 6.944, "outcome": "the Mo turned back", "after_fs": 281, "steps_calculated": 90, "highest_rise_of_the_group's_centre_Å": 2.18, "gained_by_changes_of_spin_state_eV": 0.04, "drift_of_the_total_energy_%_of_the_kick": 0.8}, {"kick_eV": 7.326, "outcome": "MoF₃ leaves", "after_fs": 444, "steps_calculated": 159, "highest_rise_of_the_group's_centre_Å": 4.42, "drift_of_the_total_energy_%_of_the_kick": 1.7}, {"kick_eV": 12.21, "outcome": "MoF₃ leaves", "after_fs": 141, "steps_calculated": 63, "highest_rise_of_the_group's_centre_Å": 4.11, "kinetic_energy_along_the_normal_eV": 5.69, "binding_that_remains_eV": -0.11, "spare_eV": 5.7, "gained_by_changes_of_spin_state_eV": 0.02, "drift_of_the_total_energy_%_of_the_kick": 0.8}], "tests_of_the_method": {"The frozen removal energy in r²SCAN on a shifted 4×4 mesh": {"eV": 8.56, "difference_eV": 0.05, "difference_%": 0.6}}, "structure": {"about": "In Å, with atoms counted from 0.", "cell": [[8.893, 0.0, 0.0], [0.0, 8.893, 0.0], [0.0, 0.0, 24.8]], "symbols": ["Mo", "Mo", "Mo", "Mo", "Mo", "Mo", "Mo", "Mo", "Mo", "Mo", "Mo", "Mo", "Mo", "Mo", "Mo", "Mo", "Mo", "Mo", "Mo", "Mo", "Mo", "Mo", "Mo", "Mo", "Mo", "Mo", "Mo", "Mo", "Mo", "Mo", "Mo", "Mo", "Mo", "Mo", "Mo", "Mo", "Mo", "Mo", "Mo", "Mo", "Mo", "Mo", "Mo", "Mo", "Mo", "Mo", "Mo", "Mo", "Mo", "Mo", "Mo", "Mo", "Mo", "Mo", "Mo", "Mo", "F", "F", "F", "F", "F", "F", "F", "F", "F", "F", "F", "F"], "positions": [[0.0, 2.223, 2.0], [2.223, 4.446, 2.0], [0.0, 6.67, 2.0], [2.223, 0.0, 2.0], [4.446, 2.223, 2.0], [6.67, 4.446, 2.0], [4.446, 6.67, 2.0], [6.67, 0.0, 2.0], [0.0, 0.0, 3.572], [2.223, 2.223, 3.572], [0.0, 4.446, 3.572], [2.223, 6.67, 3.572], [4.446, 0.0, 3.572], [6.67, 2.223, 3.572], [4.446, 4.446, 3.572], [6.67, 6.67, 3.572], [0.001, 6.67, 5.13], [2.222, -0.001, 5.13], [4.445, 6.669, 5.13], [6.67, 0.001, 5.13], [0.0, 4.446, 6.708], [2.223, 6.669, 6.701], [4.446, 4.446, 6.701], [6.669, 6.67, 6.709], [0.003, 2.226, 8.272], [2.22, 4.443, 8.272], [4.444, 2.22, 8.272], [6.673, 4.449, 8.272], [0.001, 0.0, 9.803], [2.223, 2.223, 9.819], [4.446, 0.0, 9.82], [6.671, 2.223, 9.803], [0.066, 6.736, 11.411], [2.157, -0.069, 11.41], [4.379, 6.601, 11.411], [6.738, 0.067, 11.411], [-0.001, 11.115, 5.13], [2.224, 4.447, 5.13], [4.447, 11.117, 5.13], [6.669, 4.445, 5.13], [0.0, 8.893, 6.701], [2.223, 11.116, 6.708], [4.446, 8.893, 6.708], [6.67, 11.116, 6.701], [-0.003, 6.666, 8.272], [2.227, 8.895, 8.272], [4.449, 6.672, 8.272], [6.667, 8.889, 8.272], [0.0, 4.446, 9.819], [2.223, 6.669, 9.803], [4.447, 4.446, 9.803], [6.67, 6.669, 9.82], [-0.065, 11.048, 11.411], [2.291, 4.512, 11.411], [4.515, 11.182, 11.41], [6.603, 4.38, 11.411], [5.318, 5.318, 12.76], [5.8, 1.352, 12.76], [3.337, 1.109, 12.656], [-1.349, 11.989, 12.759], [1.113, 12.226, 12.657], [3.575, 3.573, 12.759], [0.873, 9.763, 12.759], [7.78, 5.559, 12.658], [8.02, -0.872, 12.76], [5.557, 7.782, 12.656], [1.35, 5.796, 12.759], [3.095, -1.354, 12.76]], "held_atoms": [0, 1, 2, 3, 4, 5, 6, 7, 8, 9, 10, 11, 12, 13, 14, 15], "kicked_atoms": [32, 63, 64, 66], "direction_of_the_kick": [0, 0, 1], "moves_of_over_0.2_Å_by_the_end_of_the_trial_at_7.326_eV": {"Mo 32": [-0.53, -0.51, 4.97], "Mo 33": [0.14, 0.15, -0.14], "Mo 35": [-0.15, 0.07, -0.2], "Mo 53": [0.07, -0.14, -0.2], "F 63": [-0.17, -0.11, 5.26], "F 64": [-0.99, -1.19, 2.54], "F 66": [-1.03, -0.98, 2.7]}}, "run_times": ["r²SCAN relaxation in VASP (68 atoms): 1,235 s on 32 vCPUs (AMD EPYC).", "single point in VASP (r²SCAN), 6 runs (64 to 68 atoms): 171 to 1,571 s each on 32 vCPUs (AMD EPYC, Intel Xeon).", "single points of a free atom or molecule in VASP, in several spin states (r²SCAN), 3 runs (4 atoms): 253 to 561 s each on 16 vCPUs (Intel Xeon).", "a leg of a r²SCAN trajectory in VASP, 15 runs (68 atoms): 3,173 to 9,199 s each on 32 vCPUs (AMD EPYC, Intel Xeon).", "single points in VASP (r²SCAN, r²SCAN+rVV10, PBEsol, RPBE), 2 runs (64 to 68 atoms): 349 to 483 s each on 32 vCPUs (AMD EPYC, Intel Xeon).", "single points of a free atom or molecule in VASP, in several spin states (r²SCAN, r²SCAN+rVV10, PBEsol, RPBE) (4 atoms): 316 s on 16 vCPUs (AMD EPYC).", "r²SCAN single point in VASP, with Bader's charges by critic2 (68 atoms): 239 s on 32 vCPUs (AMD EPYC)."]}